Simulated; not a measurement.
{"formula": "Rb2LiCuCl4", "space_group": "Fddd", "property": "refractive index and optical absorption", "method": {"name": "r²SCAN+rVV10 by independent particles, moved to HSE06's gap, without excitons, local fields, phonons or spin–orbit coupling", "program": "dft", "known_error": "In our tests on 54 crystals with direct gaps over 1.2 eV, it missed the refractive index measured below the gap by 3% on average, while Abbe numbers were about a quarter too high, and absorption near the edge was often only half the measured."}, "notes": ["The onsets rest on HSE06's gap, which is too narrow in such halides, and leave out excitons, which lower a real edge and so take back part of that error. In our tests on five, that gap lay from 1.5 eV under the measured edge of absorption to 0.3 above it.", "The remaining notes are on the crystal's structure and ground state.", "r²SCAN binds monovalent Cu in halides too weakly against divalent Cu and the metal, by 0.3 to 0.5 eV for each Cu atom in our tests against measurement. So it makes the real CuCl, CuBr and CuI unstable, and halides with less Cu too stable.", "r²SCAN+rVV10 puts Cu's and Ag's filled d levels too high, so such a compound's gap is typically 1 to 2 eV too narrow, and can close."], "values": {"refractive_index_at_long_wavelengths": 1.65, "electronic_permittivity": 2.71, "refractive_index_at_589_nm": 1.67, "refractive_index_at_589_nm_by_polarisation": {"along a": 1.67, "along b": 1.67, "along c": 1.66}, "birefringence_at_long_wavelengths": 0.017, "birefringence_at_589_nm": 0.018, "abbe_number": 46, "onset_of_direct_absorption_at_1_per_μm_eV": 4.54, "onset_above_band_gap_eV": 0.27, "onset_of_direct_absorption_at_10_per_μm_eV": 6.19, "direct_absorption_at_589_nm_per_μm": 0, "efficiency_of_an_ideal_solar_cell_0.5_μm_thick_by_direct_absorption_percent": 0.0}, "structure": {"origin_choice": 2, "cell": {"a": 5.473, "b": 13.167, "c": 22.973}, "sites": [["Rb", "16g", 0.125, 0.125, 0.4477], ["Li", "8a", 0.125, 0.125, 0.125], ["Cu", "8b", 0.125, 0.125, 0.625], ["Cl", "32h", 0.1197, 0.2697, 0.9301]], "relaxed_in": "r²SCAN+rVV10", "starting_structure": "a calculated one from the Alexandria database"}, "ground_state": {"method": "r²SCAN+rVV10", "program": "dft", "energy_above_hull_meV_per_atom": 26, "magnetic_order": "none"}, "notes_on_the_results": {"notes": ["Every transition is moved up by 1.34 eV, which makes the least direct gap 4.27 eV, as in HSE06. That is also its band gap.", "The transition across r²SCAN+rVV10's least direct gap, at Γ, is weak: its Kane energy 2|p|²/m is 0.24 eV, as a mean over polarisations (0.00 along a, 0.00 along b and 0.73 along c). No transition at that point up to 3.0 eV higher has a mean Kane energy of 1 eV.", "Some polarisation reaches 1 per μm at 4.39 eV, and at 4.64 eV all of them do, a spread of 0.25 eV. By axis, it is first reached at 4.56 eV along a, 4.64 eV along b and 4.39 eV along c."]}, "run_times": {"this_property": ["HSE06 single point with band energies (16 atoms, 30 k-points, bands at 5 k-points): 31 s on 16 vCPUs (Intel Xeon).", "r²SCAN+rVV10 single point with independent-particle optics (16 atoms, 48 k-points, 24-point k-mesh for the optics, 143 bands, k·p interpolation between the k-points): 77 s on 4 vCPUs (Intel Xeon).", "r²SCAN+rVV10 single point with independent-particle optics (16 atoms, 48 k-points, 1 k-point for the optics, 33 empty bands): 62 s on 4 vCPUs (Intel Xeon).", "Together these used 18 vCPU-minutes."]}}